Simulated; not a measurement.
{"formula": "SnS2", "space_group": "P-3m1", "property": "relaxed structure and ground state", "method": {"name": "r²SCAN+D3", "program": "dft", "in_general": "The crystal is relaxed with density functional theory in a plane-wave PAW code, using r²SCAN+D3, with spin. That is r²SCAN, a meta-GGA functional, with the D3(BJ) correction for dispersion forces. DFT starts from a learned potential's guess (PET-MAD or PET-OMat) where that lies near the starting structure, and from the starting structure too where the guess goes far. A few collinear magnetic orders are tried wherever a moment survives, and the relaxation keeps the starting symmetry unless such an order lowers it. All this is at 0 K, for perfectly ordered crystals, without zero-point energy, spin–orbit coupling or a Hubbard U. D3 adds an attraction between pairs of atoms, whose strength goes by their elements and their numbers of neighbours. It is used with Becke–Johnson damping and without its three-body term. D4 has one, but its pair terms differ too, since they depend on charges and have other fitted numbers. In the binding between layers, chains or molecules, that difference outweighed the triples in about half of 38 crystals that we compared. For some elements the pairs' strength can change abruptly with the number of neighbours, which put steps of up to 75 meV per atom in the energies of their measured crystals as we scaled the cells. Such steps turned up with Cr, Mn, Fe, Co, Ni, Ge, Mo, Tc, Ru, Pd, In, Sn, W, Re, Tl and Pb, though seldom with some of them."}, "notes": ["The dispersion term of r²SCAN+D3 can change abruptly with an atom's number of neighbours. As we scaled measured crystals' cells, this put steps of up to 6 meV per atom in the energies of some with Sn. We didn't check this crystal or its elements' references for such a step. One could make its cell and energy wrong."], "structure": {"cell": {"a": 3.659, "c": 5.954}, "sites": [["Sn", "1a", 0, 0, 0], ["S", "2d", "1/3", "2/3", 0.2455]], "relaxed_in": "r²SCAN+D3", "starting_structure": "a measured one from the Crystallography Open Database", "before_relaxation": {"space_group": "P-3m1", "cell": {"a": 3.646, "c": 5.893}, "sites": [["Sn", "1a", 0, 0, 0], ["S", "2d", "1/3", "2/3", 0.2473]]}}, "values": {"volume_Å3_per_atom": 23.01, "density_g_per_cm3": 4.4, "formation_energy_eV_per_atom": -0.52, "band_gap_eV": 1.76, "least_direct_gap_eV": 2.23, "magnetic_order": "none"}, "measured": ["Measured at 294 K: a = 3.646 Å and c = 5.893 Å (Dalton transactions, 2016; COD 7038079). The relaxed volume is 1.8% larger. In the measured cell, the relaxed fractional coordinates put every atom within 0.02 Å of its measured place."], "notes_on_the_results": {"notes": ["Relaxed SnS₂: space group P-3m1, 3 atoms in the primitive cell, 23.01 Å³ per atom, 4.40 g/cm³", "Neighbours: Sn has 6 S at 2.57 Å [SnS₆ octahedron]. S has 3 Sn at 2.57 Å. The shortest Sn–Sn distance is 3.66 Å.", "The strongest bonds, judged by their lengths, form layers, and the shortest contact between those is S–S at 3.69 Å.", "Formation energy: −0.520 eV per atom, from grey Sn (space group Fd-3m) and orthorhombic S₈ (space group Fddd).", "Magnetism: no moments survive from a start with parallel spins.", "Band gap (r²SCAN+D3): 1.76 eV, indirect, from Γ to a point near k = (0, 0.47, 0.31). The least direct gap is 2.23 eV, at a point near k = (0, 0.46, 0.24). Here k is in the reciprocal axes of the conventional cell."]}, "run_times": {"this_calculation": ["The learned potential PET-MAD, first guess at the structure, which DFT may not use (3 atoms): 9 s on 4 vCPUs (Intel Xeon).", "r²SCAN+D3 single point (3 atoms, 144 k-points, spin-polarised): 5 s on 4 vCPUs (Intel Xeon).", "r²SCAN+D3 relaxation, 2 runs (3 atoms): 6 s (144 k-points, 7 steps) and 8 s (700 k-points, 5 steps) on 4 vCPUs (Intel Xeon).", "r²SCAN+D3 single point with band energies, 3 runs (3 atoms, 196 k-points): from 1 s (bands at 15 k-points) to 5 s (bands at 32 k-points) on 4 vCPUs (Intel Xeon), summing to 8 s.", "s-dftd3, D3 dispersion energies at several volumes (3 atoms): 1 s on 4 vCPUs (AMD EPYC).", "Together these used 2.5 vCPU-minutes."]}}